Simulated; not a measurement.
{"formula": "Cu2HfCl6", "space_group": "C2/c", "property": "orbital make-up of the electronic states", "method": {"name": "r²SCAN+rVV10, with Löwdin's projections of the states", "program": "our DFT code", "known_error": "In our tests on 61 crystals, our DFT code and VASP agreed within 0.05 eV on a centre and 1 point on a share nine times in ten, but another choice of orbitals often changes a share by 10 to 60% of itself, and typically moves a centre by 0.1 eV, or by 0.3 for an early metal's d and 0.7 for a metal's p."}, "notes": ["Our DFT code projects the states on free atoms' orbitals, made orthogonal by Löwdin's method, and our own script averages over energy, so counts and shares are approximate.", "A shell's centre is the mean energy of the middle 80% of its filled states, over all its element's atoms, and its marks are the means around their 10% and 90% points. Its count includes its share of the bonds, so a formally empty shell has one too.", "Energies are from the valence-band top, and states are counted down to −12 eV, or −17 for Hf 5d and Cl 3p. A shell may have gaps between its marks, so its centre is a mean and needn't be a level. Weight in a distant band can pull a mark far out, and the centre too.", "The shares of the highest filled and the lowest empty state are means over any states that are degenerate with them. Those within 0.3 eV can differ, since a flatter band nearby can outweigh that state.", "The rest of the states lies in shells that aren't named, such as most elements' outer s, or in no orbital, as between the atoms. Most metals' empty p shells aren't projected on, so their neighbours' counts and shares take in part of that weight.", "These states are calculated without spin–orbit coupling, which would split Hf 5d.", "The remaining notes are on the crystal's structure and ground state.", "r²SCAN binds monovalent Cu in halides too weakly against divalent Cu and the metal, by 0.3 to 0.5 eV for each Cu atom in our tests against measurement. So it makes the real CuCl, CuBr and CuI unstable, and halides with less Cu too stable.", "r²SCAN+rVV10 puts Cu's and Ag's filled d levels too high, so such a compound's gap is typically 1 to 2 eV too narrow, and can close."], "caution": "The crystal's structure or ground state is in some doubt; see the notes after the results.", "values": {"filled_shells": {"Cu 3d": {"electrons_per_atom": 9.8, "centre_eV": -1.08, "lower_mark_eV": -2.8, "upper_mark_eV": -0.3}, "Hf 5d": {"electrons_per_atom": 2.4, "centre_eV": null, "lower_mark_eV": null, "upper_mark_eV": -3.3}, "Cl 3p": {"electrons_per_atom": 5.4, "centre_eV": -4.02, "lower_mark_eV": -5.6, "upper_mark_eV": -2.4}}, "shares_within_0.3_eV_of_the_valence_band_top_percent": {"Cu 3d": 72, "Cl 3p": 20, "the rest": 8}, "shares_within_0.3_eV_of_the_conduction_band_bottom_percent": {"Hf 5d": 73, "Cl 3p": 20, "the rest": 7}, "shares_of_the_highest_filled_state_percent": {"Cu 3d": 68, "Cl 3p": 20, "the rest": 12}, "shares_of_the_lowest_empty_state_percent": {"Hf 5d": 70, "Cl 3p": 21, "the rest": 9}}, "structure": {"cell": {"a": 12.229, "b": 12.001, "c": 6.089, "beta": 97.63}, "sites": [["Cu", "8f", 0.1027, 0.0001, 0.3504], ["Hf", "4e", 0, 0.3981, 0.25], ["Cl", "8f", 0.1142, 0.4349, 0.6094], ["Cl", "8f", 0.122, 0.2752, 0.1202], ["Cl", "8f", 0.1235, 0.1221, 0.6056]], "relaxed_in": "r²SCAN+rVV10", "starting_structure": "a calculated one from the Alexandria database"}, "ground_state": {"method": "r²SCAN+rVV10", "program": "our DFT code", "energy_above_hull_meV_per_atom": 61, "magnetic_order": "none"}, "notes_on_the_results": {"notes": ["Part of Hf 5d lies far down, among the s bands, which pull its lower mark down to −15.7 eV, and can pull its centre too, which comes out at −5.82 eV, so neither is given as a value.", "The remaining notes are on the crystal's structure and ground state.", "The crystal's relaxation moved far from the starting structure."]}, "run_times": {"this_property": ["Our DFT code, r²SCAN+rVV10 single point with density of states (18 atoms, 36 k-points, 441-point k-mesh for the density of states): 60 s on 16 vCPUs (Intel Xeon)."]}}